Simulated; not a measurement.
{"title": "On fluorinated monoclinic HfO₂(-111), with 18.3 F per nm², one Hf atom takes 2 NH₃", "sort": "ligand addition", "process": "A model of a step in thermal atomic layer etching. Materials and reagents are varied systematically, so this pair needn't be a known or workable etch.", "surface": "fluorinated monoclinic HfO₂(-111), with 18.3 F per nm². The reacting atom is one of the top Hf atoms, chosen for its bonds to F. As prepared it has 5 F and 3 O as neighbours, of which 1 F is terminal. But the starting surface here is a rebuilt form that a search found, 1.19 eV below the prepared one in r²SCAN+rVV10, in which the Hf atom has already come out onto the surface, 6.3 Å from its site, and has 6 F as neighbours. An O and an F have also traded sites 8 Å from that atom, which gives 0.2 eV of that gain.", "notation": "Each energy is that of its equation's right side less the left, so it's negative where energy is released. What isn't in square brackets is a gas.", "series": [{"series": "On fluorides and fluorinated surfaces, a metal atom takes 2 NH₃", "what_changes": "the surface", "here": "fluorinated monoclinic HfO₂(-111), with 18.3 F per nm²"}, {"series": "On surfaces of HfO₂ that end in a halide, a metal atom takes 2 NH₃", "what_changes": "the face or the site", "here": "fluorinated monoclinic HfO₂(-111), with 18.3 F per nm²"}, {"series": "On fluorinated monoclinic HfO₂(-111), with 18.3 F per nm², one Hf atom takes 2 of a neutral base", "what_changes": "the ligand", "here": "NH₃"}, {"series": "On fluorinated monoclinic HfO₂(-111), with 18.3 F per nm², one Hf atom takes one NH₃ after another", "what_changes": "their number", "here": 2}], "method": {"slab": "The slab was cut from the bulk crystal, with 3 trilayers, of which the lowest is held. Some of the top layer's O were each exchanged for two F, at places that were sought with the learned potential PET-MAD and ranked in r²SCAN+rVV10. That layer is an oxyfluoride, with about a quarter of the F below the surface. Its back has the same ending, which is held too. For this record DFT relaxed all but the 48 held atoms of the slab's 132 (Hf₃₆O₄₈F₄₈), in a periodic cell of 11.87 by 12.09 Å at 114° (1.31 nm²) that is 30 Å high.", "dft": "Plane-wave PAW DFT in our DFT code, with a cutoff of 570 eV (around which the plane waves fade out), the Γ point alone, Gaussian smearing of 0.02 eV and a dipole correction. Each gas is one molecule in a box, at the same cutoff. Structures were converged on r²SCAN+rVV10's own forces, to 0.03 eV/Å unless a doubt says otherwise, by our optimiser, in which a learned potential only chooses the next point. Each energy is then a single point with a search for lower electronic states, magnetic ones included. The values in HSE06-D3(BJ), rev-vdW-DF2, RPBE and ωB97M-V are such single points on r²SCAN+rVV10's structures, and not those methods' own minima or saddles. RPBE has no dispersion term, so can put a state that dispersion binds, as it does a large adsorbed molecule, far too high.", "search": "Each changed surface was searched with the potential PET-MAD-S 1.6, learned from r²SCAN without spin, with D3(BJ) added, in 480 to 816 relaxations from random starts, short hot dynamics, ligands placed anew and hops of anions. Only forms in which every ligand is whole and bonded to the reacting atom, and no other metal atom has moved by over 1.6 Å, were counted. Those counts include a deeper search, from new starts and with more moves of anions, for the starting surface, the surface with 1 NH₃ on its Hf atom, the surface with 2 NH₃ on its Hf atom and the surface without its Hf atom and 4 F. The prepared surface stays the start unless DFT puts another form over 0.1 eV lower. A further search began from a form of the state before that DFT had relaxed. More starts were then made from these states' forms and their relatives' (with other ligands, or more or fewer, on this slab or a like one), and most were first relaxed and ranked with a second learned potential. Such a start led DFT to the given form of [the starting surface], [the surface with 1 NH₃ on its Hf atom] and [the surface without its Hf atom and 4 F]. This record's counts and times leave out that ranking, and the starts that weren't kept. Molecules' shapes and spins were searched with the learned potential OrbMol-v2. DFT relaxed the lowest one or few of each, and its own lowest is given. A lower form may exist."}, "known_errors": ["This sort of step hasn't been checked against measurements on surfaces.", "A search with twice the effort and another seed led DFT to a form of one of the changed surfaces over 0.1 eV lower in 11 of 46 repeated cases (by up to 1.33 eV). Those repeats were made without any deeper search. On halides, slabs with 1.5 to 2.1 times the atoms changed 12 cases' energies by 0.076 eV on average (2.1% of their mean size), and by at most 0.22. VASP, on the same structures and where it found the same total moments, changed 26 cases' energies by 0.035 eV on average (1.3% of their mean size), and by at most 0.18. A finer k-mesh changed 24 cases' energies by 0.007 eV on average (0.2% of their mean size), and by at most 0.08.", "With two or more ligands on the atom, one search alone can miss a far lower form. ", "Molecules and crystals passed our check of the changes between like cases, against measured or tabulated enthalpies, which include the vibrations that these energies lack. r²SCAN+rVV10's mean errors, with their shares of the enthalpies' mean size, were 0.17 eV (5%) for 19 sublimations of halides, 0.10 eV (9%) for 13 gaseous dimers and adducts, 0.31 eV (33%) for 9 gas reactions that each exchange two to four F for Cl (half of it from InF₃ alone) and 0.33 eV (35%) for 4 reactions that form gaseous acetylacetonates. In the first two groups its values mostly lie above the enthalpies. On r²SCAN+rVV10's structures the four shares were 4, 8, 50 and 52% in HSE06-D3(BJ); 11, 10, 39 and 46% in rev-vdW-DF2; 43, 42, 41 and 53% in RPBE; 4, 5, 35 and 24% in ωB97M-V.", "Energies are electronic ones, extrapolated to no smearing, with no zero-point, thermal or entropy terms and no spin–orbit coupling. They hold for this slab and coverage, and the slab's size wasn't varied for this case.", "These are differences between minima. No barrier was calculated, nor any decomposition of the ligands, and each gas is the one written molecule, though some would condense or form larger ones."], "values": [{"quantity": "energy to take up the last ligand", "definition": "[the surface with 1 NH₃ on its Hf atom] + NH₃ → [the surface with 2 NH₃ on its Hf atom]", "eV": {"r²SCAN+rVV10": -1.26, "HSE06-D3(BJ)": -1.17, "rev-vdW-DF2": -1.07, "RPBE": -0.47, "ωB97M-V": -1.2}, "agreement": "The 4 methods with dispersion agree on the sign, and span 0.19 eV, or 15% of r²SCAN+rVV10's value. RPBE, without dispersion, has the same sign as r²SCAN+rVV10."}, {"quantity": "energy for the atom to leave with its ligands", "definition": "[the surface with 2 NH₃ on its Hf atom] → [the surface without its Hf atom and 4 F] + HfF₄(NH₃)₂", "eV": {"r²SCAN+rVV10": 3.7, "HSE06-D3(BJ)": 3.44, "rev-vdW-DF2": 2.86, "RPBE": 0.6, "ωB97M-V": 3.74}, "agreement": "The 4 methods with dispersion agree on the sign, and span 0.88 eV, or 24% of r²SCAN+rVV10's value. RPBE, without dispersion, has the same sign as r²SCAN+rVV10."}, {"quantity": "energy for the atom to leave as its plain halide", "definition": "[the starting surface] → [the surface without its Hf atom and 4 F] + HfF₄", "eV": {"r²SCAN+rVV10": 2.78, "HSE06-D3(BJ)": 2.59, "rev-vdW-DF2": 2.19, "RPBE": 1.03, "ωB97M-V": 2.87}, "agreement": "The 4 methods with dispersion agree on the sign, and span 0.68 eV, or 24% of r²SCAN+rVV10's value. RPBE, without dispersion, has the same sign as r²SCAN+rVV10."}, {"quantity": "energy of the whole removal from this site", "definition": "[the starting surface] + 2 NH₃ → [the surface without its Hf atom and 4 F] + HfF₄(NH₃)₂", "eV": {"r²SCAN+rVV10": 0.73, "HSE06-D3(BJ)": 0.69, "rev-vdW-DF2": 0.41, "RPBE": -0.22, "ωB97M-V": 0.84}, "agreement": "The 4 methods with dispersion agree on the sign, and span 0.43 eV, or 59% of r²SCAN+rVV10's value. RPBE, without dispersion, has the opposite sign to r²SCAN+rVV10."}], "notes": ["With 1 NH₃, 1 of the surface's own O has changed site. That state's energy includes this, on which the methods can differ much.", "With 2 NH₃, 1 of the surface's own O has changed site. That state's energy includes this, on which the methods can differ much.", "With 2 NH₃, the Hf atom has moved 2.0 Å from its place in the rebuilt surface."], "states": {"about": "All of these are r²SCAN+rVV10's, unless a key names another method. An atom's number is its place in the cell, and a bonded neighbour is any atom within about 1.3 times the sum of the covalent radii. A slab's gap and edges are those of the whole thin slab at its k-points, surface states and underside included, so they aren't the material's own. Where a molecule has no bound empty level, its LUMO is a state of its box. The dipole is the whole cell's, and is positive where its positive end is on top. Numbers differ from state to state. Positions are those of the reacting atom, its ligands and their bonded neighbours, or of the atoms around a vacancy, with the vacuum along +z.", "each": [{"state": "the starting surface", "formula": "Hf₃₆O₄₈F₄₈", "other_starts_relaxed_by_dft_lie_higher_by_eV": [0.22, 0.35, 0.62, 0.67, 0.68, 0.76, 0.77, 0.9, 1.19], "bonded_neighbours_Å": {"Hf112": "F127 1.88, F131 1.89, F95 1.89, F125 2.19, F130 2.20, F128 2.22"}, "bonds_that_tie_it_to_the_surface_Å": {"Hf112": [2.19, 2.2, 2.22]}, "bader_charges_e": {"Hf112": 2.85}, "gap_eV": {"r²SCAN+rVV10": 5.09, "HSE06-D3(BJ)": 6.27}, "band_edges_from_the_vacuum_eV": {"r²SCAN+rVV10": {"highest_filled": -9.91, "lowest_empty": -4.83}, "HSE06-D3(BJ)": {"highest_filled": -10.78, "lowest_empty": -4.51}}, "dipole_e_Å": -0.24, "positions_Å": "F95 0.26 -3.77 18.75; Hf112 -0.50 -2.18 18.07; F125 -1.22 -0.74 16.59; F127 -1.98 -1.86 19.19; F128 0.85 -2.43 16.33; F130 -1.84 -3.41 16.84; F131 0.70 -0.86 18.68"}, {"state": "the surface with 1 NH₃ on its Hf atom", "formula": "Hf₃₆NH₃O₄₈F₄₈", "other_starts_relaxed_by_dft_lie_higher_by_eV": [0.3, 0.34, 0.6, 0.92, 0.94, 1.4, 1.5, 1.66, 1.66], "bonded_neighbours_Å": {"Hf112": "F95 1.88, F131 1.89, F130 2.05, F128 2.11, F125 2.13, N133 2.29"}, "bonds_that_tie_it_to_the_surface_Å": {"Hf112": [2.05, 2.11, 2.13]}, "ligands'_bonds_to_metal_atoms_Å": ["NH₃: N133–Hf112 2.29"], "rise_from_its_starting_place_Å": -0.13, "bader_charges_e": {"Hf112": 2.85, "N133": -1.18, "sum over the ligands": 0.15}, "gap_eV": {"r²SCAN+rVV10": 5.07, "HSE06-D3(BJ)": 6.26}, "dipole_e_Å": 0.81}, {"state": "the surface with 2 NH₃ on its Hf atom", "formula": "Hf₃₆N₂H₆O₄₈F₄₈", "other_starts_relaxed_by_dft_lie_higher_by_eV": [0.05, 0.05, 0.23, 1.49, 1.66, 1.66, 1.66], "bonded_neighbours_Å": {"Hf112": "F101 1.90, F117 1.91, F122 2.15, F116 2.16, F121 2.22, N133 2.29, N137 2.30"}, "bonds_that_tie_it_to_the_surface_Å": {"Hf112": [2.15, 2.16, 2.22]}, "ligands'_bonds_to_metal_atoms_Å": ["NH₃: N133–Hf112 2.29", "NH₃: N137–Hf112 2.30"], "rise_from_its_starting_place_Å": -0.27, "bader_charges_e": {"Hf112": 2.81, "N133": -1.18, "N137": -1.17, "sum over the ligands": 0.27}, "gap_eV": {"r²SCAN+rVV10": 5.07, "HSE06-D3(BJ)": 6.26}, "band_edges_from_the_vacuum_eV": {"r²SCAN+rVV10": {"highest_filled": -8.14, "lowest_empty": -3.06}, "HSE06-D3(BJ)": {"highest_filled": -9.01, "lowest_empty": -2.74}}, "dipole_e_Å": 1.06, "positions_Å": "F101 2.13 -1.45 18.81; Hf112 0.77 -0.60 17.80; F116 -0.93 -0.43 16.47; F117 -0.33 0.40 19.00; F121 0.94 -2.29 16.37; F122 1.83 -0.14 15.98; N133 -0.45 -2.30 18.74; H134 -1.02 -1.95 19.50; H135 0.17 -3.00 19.12; H136 -1.08 -2.78 18.08; N137 2.08 1.25 18.21; H138 3.05 1.09 17.92; H139 2.09 1.47 19.20; H140 1.74 2.08 17.73"}, {"state": "NH₃", "formula": "NH₃", "bader_charges_e": {"N1": -1.05}}, {"state": "the surface without its Hf atom and 4 F", "formula": "Hf₃₅O₄₈F₄₄", "other_starts_relaxed_by_dft_lie_higher_by_eV": [0.29, 0.32, 0.35, 0.35, 0.69, 0.93, 1.0, 1.0, 1.02, 1.18], "bonded_neighbours_Å": {"F124": "Hf105 1.89", "F126": "Hf111 1.89", "F121": "Hf103 1.89", "Hf105": "F124 1.89, F100 2.22, O93 2.11, O110 2.14, O88 2.18, O86 2.21, O80 2.23", "F123": "Hf106 1.90", "Hf112": "F127 1.87, F116 2.10, F99 2.22, F113 2.43, O85 2.05, O110 2.12, O88 2.14", "Hf106": "F123 1.90, F119 2.18, O89 2.10, O108 2.12, O85 2.14, O91 2.23, O79 2.27"}, "gap_eV": {"r²SCAN+rVV10": 5.04, "HSE06-D3(BJ)": 6.23}, "dipole_e_Å": -0.01, "positions_Å": "Hf105 -3.50 9.35 14.50; Hf106 2.61 13.06 14.53; Hf112 -0.61 10.79 15.18; F121 -6.46 10.78 16.63; F123 2.82 12.85 16.41; F124 -3.72 9.42 16.38; F126 -7.11 7.24 16.94"}, {"state": "HfF₄(NH₃)₂", "formula": "HfN₂H₆F₄", "bonded_neighbours_Å": {"Hf1": "F5 1.92, F4 1.92, F2 1.95, F3 1.95, N10 2.41, N6 2.41"}, "bader_charges_e": {"Hf1": 2.8, "F2": -0.75, "F3": -0.75, "F4": -0.73, "F5": -0.73, "N6": -1.12, "N10": -1.12}, "homo_lumo_gap_eV": {"r²SCAN+rVV10": 7.5, "HSE06-D3(BJ)": 8.15}, "positions_Å": "Hf1 7.37 8.30 8.68; F2 9.00 9.23 9.21; F3 6.37 7.60 7.16; F4 7.42 6.77 9.83; F5 6.03 9.39 9.53; N6 9.07 7.08 7.47; H7 8.79 6.82 6.53; H8 9.18 6.23 8.00; H9 9.97 7.54 7.44; N10 7.43 10.15 7.12; H11 6.70 10.77 7.44; H12 7.22 9.90 6.17; H13 8.30 10.67 7.14"}, {"state": "HfF₄", "formula": "HfF₄", "bonded_neighbours_Å": {"Hf1": "F5 1.89, F2 1.89, F4 1.89, F3 1.89"}, "bader_charges_e": {"Hf1": 2.78, "F5": -0.69}}]}, "run_times": ["r²SCAN+rVV10 relaxation in our DFT code, with the learned potential PET-MAD choosing the steps, 45 runs (127 to 140 atoms): 49 to 393 s each on 16 vCPUs (AMD EPYC, AMD EPYC 9755, Intel Xeon).", "r²SCAN+rVV10 single point in our DFT code, with a search for lower electronic states, 45 runs (127 to 140 atoms): 107 to 375 s each on 16 vCPUs (AMD EPYC, AMD EPYC 9755, Intel Xeon).", "search for low forms with the learned potential PET-MAD and D3(BJ), 12 runs (127 to 140 atoms): 1,048 to 7,821 s each on 16 vCPUs (AMD EPYC, Intel Xeon).", "search for low forms with the learned potential PET-MAD and D3(BJ), 2 runs (132 atoms): 2,645 to 3,143 s each on 32 vCPUs (AMD EPYC).", "rev-vdW-DF2 single point in our DFT code, with a search for lower electronic states, 5 runs (127 to 140 atoms): 71 to 195 s each on 16 vCPUs (AMD EPYC, AMD EPYC 9755).", "RPBE single point in our DFT code, with a search for lower electronic states, 5 runs (127 to 140 atoms): 51 to 168 s each on 16 vCPUs (AMD EPYC, AMD EPYC 9755, Intel Xeon).", "HSE06-D3(BJ) single point in our DFT code, with a search for lower electronic states, 4 runs (127 to 136 atoms): 23 to 34 s each on one H100.", "ωB97M-V single point in our DFT code, with a search for lower electronic states, 4 runs (127 to 136 atoms): 56 to 66 s each on one H100.", "HSE06-D3(BJ) single point in our DFT code, with a search for lower electronic states (140 atoms): 1,572 s on 16 vCPUs (Intel Xeon).", "ωB97M-V single point in our DFT code, with a search for lower electronic states (140 atoms): 3,591 s on 16 vCPUs (AMD EPYC).", "search for a molecule's low forms with the learned potential OrbMol-v2, 3 runs (5 to 13 atoms): 16 to 19 s each on 8 vCPUs (AMD EPYC, Intel Xeon).", "r²SCAN+rVV10 relaxation of a molecule in our DFT code, with the learned potential OrbMol-v2 choosing the steps, 3 runs (4 to 13 atoms): 15 to 47 s each on 16 vCPUs (AMD EPYC).", "r²SCAN+rVV10 single point of a molecule in our DFT code, with a search for lower electronic states, 3 runs (4 to 13 atoms): 36 to 57 s each on 8 vCPUs (AMD EPYC).", "rev-vdW-DF2 single point of a molecule in our DFT code, with a search for lower electronic states, 3 runs (4 to 13 atoms): 22 to 82 s each on 8 vCPUs (AMD EPYC).", "RPBE single point of a molecule in our DFT code, with a search for lower electronic states, 3 runs (4 to 13 atoms): 11 to 29 s each on 8 vCPUs (AMD EPYC, Intel Xeon).", "HSE06-D3(BJ) single point of a molecule in our DFT code, with a search for lower electronic states (4 atoms): 23 s on 8 vCPUs (AMD EPYC).", "ωB97M-V single point of a molecule in our DFT code, with a search for lower electronic states (4 atoms): 68 s on 8 vCPUs (AMD EPYC).", "HSE06-D3(BJ) single point of a molecule in our DFT code, with a search for lower electronic states, 2 runs (5 to 13 atoms): 9 to 11 s each on one H200.", "ωB97M-V single point of a molecule in our DFT code, with a search for lower electronic states (13 atoms): 24 s on one H200.", "ωB97M-V single point of a molecule in our DFT code, with a search for lower electronic states (5 atoms): 17 s on one H100."]}